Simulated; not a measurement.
{"formula": "CoPt2", "space_group": "I4/mmm", "property": "optical response and colour of a metal", "method": {"name": "r²SCAN", "program": "dft", "known_error": "In our tests on 21 metals, its reflectance near 633 nm missed the measured one by 4 percentage points in the median, but by 19 to 28 in copper, TiN and AuAl₂, and in an earlier test by 38 in VN."}, "notes": ["The spectrum is that of independent particles, without local fields or spin–orbit coupling. The free electrons' damping isn't calculated, but taken as 0.1 eV. The transitions between bands are smeared by 0.1 eV, and their lifetimes, which would smooth peaks and dips, are left out.", "A reflectance is a flat surface's at normal incidence, and the colour is that of its mirror reflection in daylight. They and ε are means over polarisations. The film is free-standing and has that mean ε, and the sunlight is AM1.5G. The sphere is far smaller than the wavelength, and a value for a range is a mean over photon energy.", "These are the figures of the magnetic order that is given, and can change much with that order. The plasma energy and colour can be far off if the moments are false.", "The lowest plasmon is taken as the first energy at which ε₁ rises through zero with an ε₂ under 2, or under 5 if that zero is sharp.", "The remaining notes are on the crystal's structure and ground state.", "r²SCAN can give a metal moments that are too large, or that the real one lacks, and can choose the wrong order."], "caution": "The crystal's structure or ground state is in some doubt; see the notes after the results.", "structure": {"cell": {"a": 2.715, "c": 11.409}, "sites": [["Co", "2a", 0, 0, 0], ["Pt", "4e", 0, 0, 0.3427]], "relaxed_in": "r²SCAN", "starting_structure": "a calculated one from the Alexandria database"}, "values": {"unscreened_plasma_energy_of_free_electrons_eV": 7.0, "least_unscreened_plasma_energy_over_polarisations_eV": 5.52, "polarisation_of_plasmon_and_onset": "across c", "lowest_plasmon_eV": null, "interband_onset_eV": null, "reflectance_percent": {"450 nm": 65, "550 nm": 69, "633 nm": 72, "650 nm": 72}, "permittivity_at_633_nm": {"ε1": -17, "ε2": 25}, "interband_ε2": {"0.5 eV": 73, "0.75 eV": 67, "1 eV": 49, "1.25 eV": 47, "1.5 eV": 36, "2 eV": 23, "3 eV": 14, "5 eV": 6.5}, "plasmonic_quality_−ε1/ε2_at_633_nm": 0.68, "colour_CIELAB": {"L*": 86, "a*": 1, "b*": 4, "C*": 4}, "sunlight_absorbed_by_an_opaque_piece_percent": 27, "daylight_through_a_10_nm_film_percent": 18, "width_of_hyperbolic_range_eV": 0.0, "absorption_of_a_small_sphere_in_water_um2_per_um3": {"400 to 700 nm": 13, "700 to 1350 nm": 2.8}, "mean_interband_ε2_from_800_to_2500_nm": 53}, "ground_state": {"method": "r²SCAN", "program": "dft", "energy_above_hull_meV_per_atom": 0, "magnetic_order": "ferromagnetic"}, "notes_on_the_results": {"notes": ["The free electrons' plasma energy is 7.00 eV (7.6 across c and 5.5 along c). The plasmon is given for light polarised across c, where the crystal conducts best. That polarisation's ε₁ first rises through zero at 6.60 eV, but with an ε₂ of 4.3 that is too damped to count as a plasmon. With such a loss a zero counts only if its width is under a fifth of its energy, and this one's width is 5.99 eV. That polarisation has no plasmon up to 24 eV.", "For light polarised across c, the ε₂ of the transitions between bands is already over 1 at 0.3 eV, the lowest energy that is looked at, so no onset is given.", "At 633 nm, depending on the polarisation, it reflects 72% across c and 70% along c, a contrast of 3 points by the unrounded values.", "The absorption of a small sphere of it in water has no strong, clear peak between 0.5 and 5 eV, but rises to 82 μm² per μm³ by 5 eV. The sphere's plasmon needs ε₁ near −3.5 and a small ε₂.", "From 7.34 eV to 7.61 eV, ε₁ is negative for one polarisation and positive for another, and that is the widest of several such stretches. But to count as hyperbolic it has to be larger in size than ε₂ in both, and no such range is 0.05 eV wide. Within that stretch it comes nearest at 7.51 eV, where ε is −0.25 + 4.1i across c and 0.23 + 4.1i along c.", "The remaining notes are on the crystal's structure and ground state.", "The crystal's relaxation moved far from the starting structure.", "The crystal's relaxation began in space group C2/m with 6 atoms in the primitive cell, and ended within 0.03 Å of the higher symmetry of space group I4/mmm."]}, "run_times": {"this_property": ["r²SCAN single point with independent-particle optics (3 atoms, 4,608 k-points, 59 bands, k·p interpolation between the k-points, spin-polarised): 1.8 min on 4 vCPUs (AMD EPYC)."]}}